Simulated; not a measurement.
{"formula": "WFeGe", "space_group": "F-43m", "property": "effective masses", "method": {"name": "r²SCAN without spin–orbit coupling or phonons, as the bare bands' conductivity masses, averaged over each edge's carriers at 300 K", "program": "The DFT code and BoltzTraP2 26.3.1", "known_error": "We have no test on the edges of a gap that may lie between d levels, whose masses depend strongly on the functional."}, "notes": ["The distance to the next band is the least at one k-point, among the states within 0.1 eV of the edge.", "Spin–orbit coupling splits a degenerate valence top, and in our tests on nine cubic crystals made the holes' density-of-states mass 1.8 times lighter.", "The remaining notes are on the crystal's structure and ground state.", "r²SCAN puts the magnetic metals Cr, Fe and Co too low in energy beside many of their compounds, so one that has been made can seem unstable, most of all where that element is among its competing phases.", "In an intermetallic compound, boride, carbide or silicide of a transition metal, the gap in r²SCAN can be too wide as well as too narrow."], "caution": "Some of these results are doubtful; see the notes after them.", "structure": {"cell": {"a": 5.589}, "sites": [["W", "4a", 0, 0, 0], ["Fe", "4c", 0.25, 0.25, 0.25], ["Ge", "4b", 0.5, 0.5, 0.5]], "relaxed_in": "r²SCAN", "starting_structure": "a calculated one from the Open Quantum Materials Database"}, "values": {"electron_mass_mₑ": 0.2, "electron_density_of_states_mass_mₑ": 0.44, "effective_density_of_conduction_states_at_300_K_per_cm3": 7.2e+18, "conduction_bottom_at": "X", "distance_to_the_next_conduction_band_eV": 1.08, "hole_mass_mₑ": 0.96, "hole_density_of_states_mass_mₑ": 4.1, "effective_density_of_valence_states_at_300_K_per_cm3": 2.1e+20, "valence_top_at": "L", "distance_to_the_next_valence_band_eV": 0.0}, "ground_state": {"method": "r²SCAN", "program": "dft", "energy_above_hull_meV_per_atom": 75, "magnetic_order": "none"}, "notes_on_the_results": {"notes": ["Two bands meet at the valence top, to within 5 meV.", "The gap of these bands, 0.36 eV, is well under HSE06's with spin–orbit coupling, 0.81, but HSE06 can overstate the gaps of such compounds, so either may be the nearer."]}, "run_times": {"this_property": ["r²SCAN single point with band energies, 6 runs (3 atoms, 8×8×8 k-mesh): from 6 s (bands at 56 k-points) to 11 s (bands at 320 k-points) on 4 vCPUs (AMD EPYC), summing to 51 s.", "BoltzTraP2, band interpolation and Boltzmann transport (3 atoms, 3 bands, 624 irreducible k-points): 65 s on 4 vCPUs (AMD EPYC).", "Together these used 7.7 vCPU-minutes."]}}